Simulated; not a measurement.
{"formula": "Ta4AlC3", "space_group": "P6_3/mmc", "property": "the optical frequencies, with the atoms that move in each", "method": {"name": "lattice dynamics at Γ, starting from the crystal as relaxed in r²SCAN0", "program": "our DFT code", "run_in": "r²SCAN0", "as_run": ["Our DFT code calculated the vibrations at Γ from displacements in r²SCAN0, for the relaxed crystal. No second code here has checked a metal's vibrations in a hybrid."], "in_general": "The harmonic frequencies at the zone centre of the primitive cell are calculated in the ground state's own method and magnetic order, for a metal or an insulator. They leave out the longitudinal shift, anharmonicity and the rest of the zone, so they can't show that a crystal is stable. Against 15 or more crystals' measurements, r²SCAN's and HSE06's highest frequency was typically 2 or 3% off, more if soft. Our DFT code gives the force constants, or VASP the forces on displaced atoms, from which our own scripts take them. The scripts impose the crystal's symmetry and the acoustic sum rule, and find the modes.", "caveats": ["Two forms have this group. This is β, with some Ta in trigonal prisms of C, and α is calculated apart."]}, "caution": "Some of these results are doubtful; see the notes after them.", "values": {"lowest_optical_vibration_at_Γ_in_cm⁻¹": 43, "highest_vibration_at_Γ_without_the_longitudinal_shift_in_cm⁻¹": 732}, "structure": {"cell": {"a": 3.074, "c": 24.526}, "sites": [["Ta", "4f", "1/3", "2/3", 0.0546], ["Ta", "4f", "1/3", "2/3", 0.6594], ["Al", "2c", "1/3", "2/3", 0.25], ["C", "2a", 0, 0, 0], ["C", "4e", 0, 0, 0.1102]], "relaxed_in": "r²SCAN0", "starting_structure": "a calculated one from the Materials Project"}, "notes_on_the_results": {"notes": ["Our DFT code calculated the vibrations at Γ from displacements in r²SCAN0, for the relaxed crystal. No second code here has checked a metal's vibrations in a hybrid.", "Optical vibrations at Γ in cm⁻¹, each with the element that has the largest share of its kinetic energy: 43 (×2, 95% Ta), 45 (×2, 92% Ta), 65 (95% Ta), 67 (×2, 97% Ta), 97 (×2, 95% Ta), 102 (91% Ta), 108 (×2, 99% Ta), 134 (×2, 100% Ta), 134 (×2, 98% Ta), 137 (98% Ta), 172 (96% Ta), 187 (100% Ta), 190 (99% Ta), 195 (×2, 93% Al), 195 (×2, 93% Al), 227 (100% Ta), 350 (93% Al), 355 (93% Al), 559 (95% C), 571 (95% C), 576 (×2, 95% C), 579 (×2, 95% C), 643 (×2, 98% C), 643 (×2, 98% C), 656 (×2, 97% C), 657 (×2, 97% C), 675 (97% C), 678 (98% C), 731 (99% C), 732 (99% C).", "Each element's frequency in cm⁻¹, if one of its atoms moved in every primitive cell, all in step, with the other atoms held, as a root mean square over sites and directions: Ta 149, Al 252 and C 630. That leaves out the forces between an atom and its own copies, the nearest 3.1 Å away, so an atom that moved alone could be far faster. The root mean square of all the frequencies at Γ, with the three acoustic ones as zero, is 410 cm⁻¹.", "The forces are far from proportional to the displacements, so these frequencies are rough."], "on_the_method": {"caveats": ["The forces are far from proportional to the displacements, so these frequencies are rough."]}}, "run_times": {"this_calculation": ["Our DFT code, r²SCAN0 finite-difference Γ-point phonons with their ground state (16 atoms, 512 k-points): 78 min on 32 vCPUs (AMD EPYC).", "Our DFT code, r²SCAN single point with band energies (16 atoms, 338 k-points, bands at 116 k-points): 11 s on 16 vCPUs (AMD EPYC).", "Together these used 42 vCPU-hours."]}}